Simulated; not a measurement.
{"property": "formation energy and charge levels of a defect in a 2D semiconductor or insulator", "host": "monolayer WSe₂ (2H)", "formula": "WSe2", "defect": "an adatom of Sn", "symbol": "Sn_ad", "series": ["Adatoms on monolayer WSe₂, with what is put in changing", "Monolayers with Sn as an adatom, with the host changing"], "method": "Plane-wave PAW DFT in our DFT code, on a free-standing monolayer that repeats only in its plane, with no symmetry and no vibrations. r²SCAN+rVV10 made 94 rough relaxations in a cell of 48 sites at one k-point, from different sites, remade bonds, random moves and net spins, and from the lowest neutral shapes among 120 relaxations in the learned potential PET-MAD and in another. r²SCAN+rVV10 relaxed the lowest few at each charge in the main cell of 108 sites at Γ, and HSE06, which has no dispersion here, relaxed the lowest few of those, and each charge's shape at the next. r²SCAN+rVV10 also tried HSE06's lowest. rev-vdW-DF2 relaxed only r²SCAN+rVV10's lowest, or failing that HSE06's. Each of these three functionals has its own lattice, which is held. Forces were brought under 0.025 eV/Å. The charges from −2 to +2 were tried. The screened hybrid is a single point on HSE06's structure. It is r²SCAN with a share of exact exchange that follows the sheet's calculated screening, from 6% at short range to 100% at long range. Spin–orbit coupling is only in the values that name it, which are single points with any moment along the normal. Each listed charge's lowest state in the main cell was tested by our DFT code's search for lower electronic states. A charged cell is corrected to a lone defect by our own form of the dielectric-slab correction (after Komsa and others, Phys. Rev. X 4, 031044), with r²SCAN+rVV10's static polarisabilities and the far atoms' potentials.", "lab_check_and_known_error": "This kind missed its lab check for levels, sites and ionisation energies, and passed it for the type of doping. The levels were measured by tunnelling in Mo and W dichalcogenides on substrates, while these sheets are free, and are themselves uncertain by 0.1 to 0.35 eV. With spin–orbit shifts added, HSE06's one-electron levels missed 21 measured depths by 0.30 eV on average (14% of the gap, against a mark of 10%), mostly by being shallower, and ordered 87% of clearly different pairs rightly. Its charge transition levels missed 12 by 0.29 eV (15%), the screened hybrid's by 0.27 (14%), and both ordered only 55% rightly. HSE06 had the measured type of doping in 24 of 26 cases, and the site, shape or spin in 10 of 14, some of them measured on thicker crystals, and two hosts' ionisation energies missed by 3% on average. Before doubtful measurements were set aside those were 25 of 29, 10 of 15 and, for three hosts, 6%. No formation energy was checked against a measurement. In r²SCAN+rVV10, and mostly in Mo and W dichalcogenides, a cell about twice as large moved formation energies and levels by 0.02 eV on average (under 1% of the mean energy or gap), though a shallow carrier's can move by 0.2. In that functional VASP repeated 49 formation energies to 0.02 eV on average (0.7% of their mean size), and 99 levels to under 0.01 eV (0.3% of the gap). In 59 cases from across this kind, a search with three times the starts found an HSE06 state that was over 0.1 eV lower (4% of a typical gap) at 10 of 195 charges, by up to 0.85 eV, though at none in a Mo or W dichalcogenide.", "definitions": "A defect counts as named while its guests stay near their sites and no other atom leaves its own by most of a bond. Other defects of the same atoms, such as swaps, weren't searched in full. Charge transition levels are thermodynamic, between the lowest shapes and spins found at each charge, and include the weakly screened energy of charging a sheet in vacuum. Of the band gaps, only the screened hybrid's and G₀W₀'s have that energy too, so a level just beyond another method's edge (a negative depth) can be inside a free sheet's gap. The screened hybrid's depths can be a few tenths of an eV too large, as its gap is mostly wider than G₀W₀'s and lacks spin–orbit coupling. A substrate or a dielectric would narrow the gap, and make donors and acceptors shallower. A carrier spreads over the cell if its mean weight on the outer half of the atoms is over 60% of that on all. A charge that is only such a carrier isn't counted, and a method that doesn't hold a charge has no value for its levels. A defect that is positive at mid-gap acts as a donor, and one that is negative as an acceptor, while a neutral one may still be a deep trap. There two charges are given where a level lies within 0.1 eV, and a neutral defect's spread carrier counts as given up. The screening length is 2π times the in-plane polarisability. One-electron levels are Kohn–Sham eigenvalues above that method's valence band, aligned by the far atoms with no charge correction. They're among the ten bands on either side of the last filled one, less those that spread over the cell. Without spin or spin–orbit coupling each holds two electrons. HSE06's solid reservoirs have r²SCAN+rVV10's cells, which are scaled to its own minimum unless they hold layers, chains or molecules. In a limit that is rich in one of the host's elements, the monolayer sets the other's, and no further compound is considered. A method in which the monolayer is unstable against its elements has no such limits. Heights count from the bent sheet, and nearest atoms are in Å from the defect's middle, with z along the normal. Moments are Hirshfeld's. A small v is a vacancy.", "notes": ["At the charge -1, r²SCAN+rVV10 didn't hold a further electron at the defect.", "In r²SCAN+rVV10 the level to the charge -2 lies well inside the conduction band, and isn't listed."], "host_values": {"lattice_constants_Å": {"HSE06": [3.287], "r²SCAN+rVV10": [3.299], "rev-vdW-DF2": [3.304]}, "bonds_in_HSE06_Å": {"W–Se": [2.52]}, "band_gap_eV": {"HSE06": 2.08, "screened hybrid": 2.58, "r²SCAN+rVV10": 1.7, "rev-vdW-DF2": 1.6, "r²SCAN+rVV10 with spin–orbit coupling": 1.41, "G₀W₀ from r²SCAN, on HSE06's structure": 2.35}, "valence_band_from_the_vacuum_eV": {"HSE06": -5.47, "screened hybrid": -5.77, "r²SCAN+rVV10": -5.34, "rev-vdW-DF2": -5.31, "r²SCAN+rVV10 with spin–orbit coupling": -5.09}, "static_screening_length_in_r²SCAN+rVV10_Å": 44.1, "formation_energy_eV_per_formula_unit": {"HSE06": -1.94, "r²SCAN+rVV10": -1.62, "rev-vdW-DF2": -1.48}}, "formation_energy_when_neutral_eV": {"from α-Sn": {"HSE06": 2.55, "r²SCAN+rVV10": 2.48, "rev-vdW-DF2": 2.31}}, "energy_released_as_the_free_neutral_atom_joins_the_sheet_eV": {"HSE06": 0.61, "r²SCAN+rVV10": 0.98, "rev-vdW-DF2": 0.98}, "charge_with_the_Fermi_level_at_mid_gap": {"HSE06": "0", "screened hybrid": "0", "r²SCAN+rVV10": "0", "rev-vdW-DF2": "0"}, "charges_stable_within_the_gap": {"HSE06": [1, 0], "screened hybrid": [1, 0]}, "charge_transition_levels": [{"transition": "(+2/+1)", "from_the_vacuum_eV": {"HSE06": -5.77, "screened hybrid": -5.82, "r²SCAN+rVV10": -5.79, "rev-vdW-DF2": -5.79, "r²SCAN+rVV10 with spin–orbit coupling": -5.79}, "above_the_valence_band_eV": {"HSE06": -0.29, "screened hybrid": -0.05, "r²SCAN+rVV10": -0.44, "rev-vdW-DF2": -0.48, "r²SCAN+rVV10 with spin–orbit coupling": -0.7}, "below_the_conduction_band_eV": {"HSE06": 2.37, "screened hybrid": 2.63, "r²SCAN+rVV10": 2.15, "rev-vdW-DF2": 2.08, "r²SCAN+rVV10 with spin–orbit coupling": 2.11}}, {"transition": "(+1/0)", "from_the_vacuum_eV": {"HSE06": -4.76, "screened hybrid": -4.84, "r²SCAN+rVV10": -4.84, "rev-vdW-DF2": -4.87, "r²SCAN+rVV10 with spin–orbit coupling": -4.83}, "above_the_valence_band_eV": {"HSE06": 0.71, "screened hybrid": 0.92, "r²SCAN+rVV10": 0.51, "rev-vdW-DF2": 0.45, "r²SCAN+rVV10 with spin–orbit coupling": 0.26}, "below_the_conduction_band_eV": {"HSE06": 1.36, "screened hybrid": 1.65, "r²SCAN+rVV10": 1.19, "rev-vdW-DF2": 1.15, "r²SCAN+rVV10 with spin–orbit coupling": 1.15}}], "agreement_of_the_methods": "HSE06, r²SCAN+rVV10 and rev-vdW-DF2 agree on the sign of the formation energy from the elements, and span 0.24 eV, or 9% of the largest. HSE06, screened hybrid, r²SCAN+rVV10 and rev-vdW-DF2 agree on its charge at mid-gap. From the vacuum, the 4 functionals' (+2/+1) levels span 0.05 eV, or 2% of HSE06's gap. From the vacuum, the 4 functionals' (+1/0) levels span 0.11 eV, or 5% of HSE06's gap.", "states": [{"charge": 2, "method": "HSE06", "net_spin_μB": 0, "structure": "One Sn lies 1.86 Å beyond the sheet's outer plane of atoms, in line with a site of W along the normal, with 3 Se at 2.73 Å and 1 W at 3.44 Å.", "Bader_charges_e": ["Sn +1.08"], "one_electron_levels_in_the_gap_eV": {"HSE06": ["1.37 (×2): empty, 41% on Sn, 30% on Se, 29% on W", "1.76: empty, 50% on W, 26% on Se, 24% on Sn"], "r²SCAN+rVV10 with spin–orbit coupling": ["0.69 (×2): empty", "0.92 (×2): empty", "1.15 (×2): empty", "1.34 (×2): empty"]}, "charge_correction_eV": 3.33, "nearest_atoms": ["Sn 0.00 0.00 3.58", "Se 0.00 2.02 1.74", "Se -1.74 -1.01 1.74", "Se 1.75 -1.01 1.74", "W 0.00 0.00 0.14"]}, {"charge": 1, "method": "HSE06", "net_spin_μB": 1, "structure": "One Sn lies 2.27 Å beyond the sheet's outer plane of atoms, bridging two atoms, with 2 Se at 2.81 Å.", "largest_moments_μB": ["Sn 0.76"], "Bader_charges_e": ["Sn +0.68"], "one_electron_levels_in_the_gap_eV": {"HSE06": ["0.17: up, filled, 61% on Sn, 19% on Se, 19% on W", "1.58: up, empty, 36% on W, 35% on Sn, 29% on Se", "1.72: up, empty, 51% on Sn, 26% on Se, 23% on W", "1.65: down, empty, 39% on Sn, 31% on Se, 31% on W", "1.77: down, empty, 36% on Sn, 35% on W, 29% on Se", "1.90: down, empty, 41% on Sn, 30% on Se, 29% on W"], "r²SCAN+rVV10 with spin–orbit coupling": ["0.01: filled", "0.91: empty", "1.03: empty", "1.16: empty", "1.24: empty", "1.33: empty"]}, "charge_correction_eV": 0.88, "nearest_atoms": ["Sn 0.00 0.00 3.95", "Se -0.73 1.49 1.67", "Se 0.93 -1.37 1.67", "Se -2.41 -1.39 1.68", "Se 2.57 1.49 1.68"]}, {"charge": 0, "method": "HSE06", "net_spin_μB": 2, "structure": "One Sn lies 2.70 Å beyond the sheet's outer plane of atoms, in line with a site of Se along the normal, with 1 Se at 2.73 Å.", "largest_moments_μB": ["Sn 1.52", "Se 0.08", "W 0.07", "W 0.07", "W 0.07"], "Bader_charges_e": ["Sn +0.15"], "one_electron_levels_in_the_gap_eV": {"HSE06": ["0.90 (×2): up, filled, 74% on Sn, 16% on Se, 10% on W"], "r²SCAN+rVV10 with spin–orbit coupling": ["0.44: filled", "0.68: filled"]}, "nearest_atoms": ["Sn 0.00 0.00 4.36", "Se 0.01 -0.01 1.63", "Se -1.64 2.84 1.67", "Se -3.28 0.00 1.67", "Se 1.66 2.84 1.67", "Se -1.63 -2.86 1.67", "Se 3.30 0.00 1.67", "Se 1.65 -2.86 1.67"]}], "lowest_neutral_shapes_of_the_search": [{"method": "r²SCAN+rVV10, roughly, in the small cell", "above_the_lowest_eV": 0.0, "net_spin_μB": 2, "structure": "One Sn lies 2.66 Å beyond the sheet's outer plane of atoms, in line with a site of Se along the normal, with 1 Se at 2.69 Å."}, {"method": "r²SCAN+rVV10, roughly, in the small cell", "above_the_lowest_eV": 0.42, "net_spin_μB": 0, "structure": "One Sn lies 2.22 Å beyond the sheet's outer plane of atoms, bridging two atoms, with 2 Se at 2.75 Å."}, {"method": "r²SCAN+rVV10, roughly, in the small cell", "above_the_lowest_eV": 0.67, "net_spin_μB": 0, "structure": "One Sn lies 2.55 Å beyond the sheet's outer plane of atoms, leaning from its nearest atom, with 1 Se at 2.63 Å."}], "run_times": ["r²SCAN+rVV10 single point in our DFT code (48 atoms): 18 s on 4 vCPUs (AMD EPYC).", "r²SCAN+rVV10 rough relaxations of the search, up to eight in turn, in our DFT code, 21 runs (49 atoms): 44 to 8,663 s each on 4 vCPUs (AMD EPYC, Intel Xeon).", "relaxations with a learned potential, and not DFT (49 atoms): 7 s on one shared H100.", "relaxations with the learned potential PET-MAD, and not DFT (49 atoms): 98 s on 16 vCPUs (AMD EPYC).", "r²SCAN+rVV10 single point in our DFT code, 5 runs (108 to 109 atoms): 36 to 129 s each on 16 vCPUs (AMD EPYC, Intel Xeon).", "r²SCAN+rVV10 relaxation in our DFT code, 9 runs (109 atoms): 69 to 278 s each on 16 vCPUs (AMD EPYC, Intel Xeon).", "HSE06 single point in our DFT code (108 atoms): 14 s on one H200.", "HSE06 relaxation in our DFT code, 5 runs (109 atoms): 13 to 29 s each on one H200.", "HSE06 relaxation in our DFT code, 2 runs (109 atoms): 20 to 36 s each on one H100.", "HSE06 search for a lower electronic state in our DFT code, 2 runs (109 atoms): 33 to 44 s each on one H200.", "r²SCAN+rVV10 search for a lower electronic state in our DFT code, 3 runs (109 atoms): 224 to 478 s each on 16 vCPUs (AMD EPYC).", "screened hybrid single point in our DFT code (108 atoms): 24 s on one H100.", "screened hybrid single point with a search for a lower electronic state in our DFT code, 3 runs (109 atoms): 50 to 102 s each on one H200.", "rev-vdW-DF2 single point in our DFT code (108 atoms): 27 s on 16 vCPUs (AMD EPYC).", "rev-vdW-DF2 relaxation with a search for a lower electronic state in our DFT code, 3 runs (109 atoms): 72 to 216 s each on 16 vCPUs (AMD EPYC, Intel Xeon).", "r²SCAN+rVV10 spin–orbit single point in our DFT code (108 atoms): 14 s on one H100.", "r²SCAN+rVV10 spin–orbit single point with a search for a lower electronic state in our DFT code, 3 runs (109 atoms): 21 to 44 s each on one H200.", "HSE06 search for a lower electronic state in our DFT code (109 atoms): 37 s on one H100."]}